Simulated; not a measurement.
{"formula": "Ag2PbNpCl8", "space_group": "P-1", "property": "refractive index and optical absorption", "method": {"name": "r²SCAN+rVV10 by independent particles, moved to HSE06's gap, without excitons, local fields, phonons or spin–orbit coupling", "program": "dft", "known_error": "We have no test on magnets, and in our tests on 54 other crystals with direct gaps over 1.2 eV, it missed the refractive index measured below the gap by 3% on average."}, "notes": ["Spin–orbit coupling, which is left out, splits a partly filled f shell, and may change the gap and this spectrum markedly.", "The onsets share the error of HSE06's gap. We have no test on such magnets, and in our tests on four magnetic dioxides of actinides HSE06 missed the measured gap by 0.3 eV on average.", "Coordinates of k are in the reciprocal axes of the conventional cell.", "The remaining notes are on the crystal's structure and ground state.", "A partly filled 5f shell has several states in r²SCAN, and a calculation can end in one that is up to 0.1 eV per atom above the lowest, with another gap and another ranking of the magnetic orders.", "The ground state's moments on neptunium are the spins alone, without the orbital moments that spin–orbit coupling brings. The real moments on neptunium, and their order, may be quite different, or they may vanish.", "r²SCAN puts the filled 5f levels of neptunium too high and the empty ones too low, so the real gap may be much wider than r²SCAN's, as it was by 1.5 to 2 eV in our tests of three dioxides.", "r²SCAN+rVV10 can choose the wrong magnetic order, or give one to a crystal that really has none."], "caution": "Some of these results are doubtful; see the notes after them.", "values": {"refractive_index_at_long_wavelengths": 1.96, "electronic_permittivity": 3.86, "refractive_index_at_589_nm": 2.04, "refractive_index_at_589_nm_by_polarisation": {"at 27° from b": 1.93, "at 22° from c": 2.06, "at 37° from a": 2.13}, "birefringence_at_long_wavelengths": 0.139, "birefringence_at_589_nm": 0.201, "abbe_number": null, "onset_of_direct_absorption_at_1_per_μm_eV": 2.48, "onset_above_band_gap_eV": 0.23, "onset_of_direct_absorption_at_10_per_μm_eV": 4.9, "direct_absorption_at_589_nm_per_μm": 0, "efficiency_of_an_ideal_solar_cell_0.5_μm_thick_by_direct_absorption_percent": 11.8}, "structure": {"cell": {"a": 6.451, "b": 6.38, "c": 8.488, "alpha": 109.14, "beta": 89.71, "gamma": 100.69}, "sites": [["Ag", "2i", 0.5106, 0.7204, 0.1999], ["Pb", "1a", 0, 0, 0], ["Np", "1b", 0, 0, 0.5], ["Cl", "2i", 0.0795, 0.7215, 0.2047], ["Cl", "2i", 0.1328, 0.7693, 0.6685], ["Cl", "2i", 0.3743, 0.2365, 0.51], ["Cl", "2i", 0.4148, 0.2593, 0.0833]], "relaxed_in": "r²SCAN+rVV10", "starting_structure": "a calculated one from the Alexandria database"}, "ground_state": {"method": "r²SCAN+rVV10", "program": "dft", "energy_above_hull_meV_per_atom": 47, "magnetic_order": "ferromagnetic", "kind_of_order_is_decided_in_this_method": false}, "notes_on_the_results": {"notes": ["Every transition is moved up by 1.19 eV, which makes the least direct gap 2.26 eV, as in HSE06. That is also its band gap, to within 0.02 eV.", "The transition across r²SCAN+rVV10's least direct gap, at the zone-boundary point k = (0.5, 0, −0.5), is forbidden or nearly so: its Kane energy 2|p|²/m is under 0.01 eV. The first transition at that point whose mean Kane energy is 1 eV or more lies 2.42 eV higher.", "Some polarisation reaches 1 per μm at 2.40 eV, and at 3.07 eV all of them do, a spread of 0.67 eV. The first polarisation lies at 34° from a and the last at 25° from b, 77° apart.", "Up to 9 eV, the mean ε₂, smoothed by 0.1 eV, has peaks of 0.43 at 2.7 eV and 4.4 at 7.6 eV.", "The mean index rises by 0.1002 from 656 to 486 nm, for an Abbe number of 10.4, which doesn't count, since the crystal absorbs at or near those wavelengths.", "Sunlight (AM1.5G) offers 9.7 mA/cm² above the band gap of 2.25 eV, of which a film 500 nm thick on a mirror, with no reflection at its front, absorbs 6.6. With only the radiative loss of a perfect absorber with that gap, a film's efficiency would be 11.8%. That is as uncertain as the absorption near the edge.", "The shift exceeds the gap that it corrects, so the strength of the absorption near the edge is uncertain. Where that absorption is strong, the index is uncertain too, even at long wavelengths. In a magnet one shift for all transitions is crude, and those within an ion's own shell, which colour many such crystals, are missing. With Pb and Np, spin–orbit coupling could lower the edge by anything from almost nothing to about 1.2 eV, and no value from this spectrum is corrected for that. If p, d or f levels of Pb and Np form a band edge, spin–orbit coupling mixes them, which can brighten a weak or forbidden transition, though not one that parity forbids, and can shrink the spread between polarisations. r²SCAN+rVV10 misplaces the f levels of Np, so the transitions from or to them are unreliable.", "The remaining notes are on the crystal's structure and ground state.", "The crystal's relaxation moved far from the starting structure.", "The magnetic order is undecided, since the lowest states are too close to rank with confidence.", "The gap depends on the order: in r²SCAN+rVV10 and on the same k-points, another state, with opposed spins and no net moment, has a gap that is 0.07 eV wider."]}, "run_times": {"this_property": ["HSE06 single point with band energies, 2 runs (12 atoms, 24 k-points, bands at 4 k-points, spin-polarised): 6.3 to 7.7 min each on 16 vCPUs (Intel Xeon).", "PBEsol+U single point, 2 runs (12 atoms, 12 k-points, spin-polarised): 19 to 67 s each on 4 vCPUs (Intel Xeon).", "PBEsol+U search for the lowest filling of the orbitals (12 atoms, 12 k-points, spin-polarised, light settings): 91 s on 4 vCPUs (Intel Xeon).", "r²SCAN+rVV10 single point with independent-particle optics, 2 runs (12 atoms, 144 k-points, spin-polarised): 2.3 min (1 k-point for the optics, 31 empty bands) and 22 min (71 empty bands, k·p interpolation between the k-points) on 16 vCPUs (Intel Xeon).", "Together these used 10 vCPU-hours."]}}